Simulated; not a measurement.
{"formula": "CuBr", "space_group": "Fm-3m", "property": "spin–orbit splittings at the band edges", "method": {"name": "r²SCAN with spin–orbit coupling", "program": "dft", "known_error": "In our tests on 11 semiconductors with no atom heavier than tellurium, r²SCAN's split-off energies were typically 5% under the measured ones (in Carrier and Wei, arXiv:cond-mat/0403409), while its gaps are usually too narrow, and its spin splittings have had only one test against measurement (Sakano et al., arXiv:1205.3005)."}, "notes": ["The bands, and so the gap, were made self-consistent with spin–orbit coupling, with no atom moved.", "The crystal has an inversion, which with time reversal keeps every level twofold, so no band's spins are split.", "The remaining notes are on the crystal's structure and ground state.", "Another structure of this formula, one from Alexandria in space group I4/m, lies 193 meV per atom below the crystal.", "r²SCAN binds monovalent Cu in halides too weakly against divalent Cu and the metal, by 0.3 to 0.5 eV for each Cu atom in our tests against measurement. So it makes the real CuCl, CuBr and CuI unstable, and halides with less Cu too stable.", "r²SCAN puts Cu's and Ag's filled d levels too high, so such a compound's gap is typically 1 to 2 eV too narrow, and can close."], "caution": "The crystal's structure or ground state is in some doubt; see the notes after the results.", "structure": {"cell": {"a": 5.353}, "sites": [["Cu", "4a", 0, 0, 0], ["Br", "4b", 0.5, 0.5, 0.5]], "relaxed_in": "r²SCAN", "starting_structure": "a calculated one from the Materials Project"}, "values": {"r²SCAN_gap_without_the_coupling_eV": 0.63, "r²SCAN_gap_with_the_coupling_eV": 0.6, "valence_top_at": "L", "conduction_bottom_at": "X", "valence_spin_splitting_meV": 0, "valence_spin_splitting_coefficient_α_eV_Å": 0, "conduction_spin_splitting_meV": 0, "conduction_spin_splitting_coefficient_α_eV_Å": 0}, "measured": ["Measured on CuBr (zinc blende, F-43m): band gap 3.05 eV (298 K).", "Measured on CuBr (F-43m): band gap 3.08 eV."], "ground_state": {"method": "r²SCAN", "program": "dft", "energy_above_hull_meV_per_atom": 199, "magnetic_order": "none"}, "notes_on_the_results": {"notes": ["Without the coupling, neither edge is a threefold level that lies clear of the other bands, so no split-off energy is given.", "The remaining notes are on the crystal's structure and ground state.", "Another structure of this formula, a measured one (COD 9013929) in space group F-43m, lies 151 meV per atom below the crystal."]}, "run_times": {"this_property": ["r²SCAN+SOC single point with band energies (2 atoms, 7×7×7 k-mesh, with a search for the band edges over many further k-points): 5 s on 4 vCPUs (AMD EPYC)."]}}